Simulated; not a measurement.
{"material": "amorphous LaAlO₃", "defect": "holes trapped by the film itself, singly and as a closed-shell pair", "method": "These results are calculated by density functional theory, in the hybrid HSE06 unless a key names another functional. The film is modelled by 6 periodic cells, with no surface, which were chosen from 8 for a low energy and a wide gap. First the learned potential PET-MAD-S 1.6 quenched them from the melt at about 60 K/ps, with springs to keep hot anions from pairing. r²SCAN then aged each by keeping whichever of over 100 local disturbances lowered it, and r²SCAN+rVV10 relaxed it to zero stress. Plain r²SCAN then relaxed its atoms once more. Each site is one cell, with the deepest trap that was found in it at each charge. A pair can lie elsewhere than a single carrier, or switch several bonds, so U needn't be one trap's. Our plane-wave PAW DFT code relaxed each charge at fixed volume and spin, first in r²SCAN (500 eV) from distorted starts and from the neighbouring charges' structures, and then in HSE06 (450 eV) from the best of those, at the k-point (¼, ¼, ¼), with Γ too for the band edges. Spin–orbit coupling and zero-point motion are left out. Charged cells have Kumagai and Oba's correction, and vertical levels that of Gake et al., both in our own code, with the film's dielectric constants from perturbation theory in r²SCAN, at Γ in one to three of its cells.", "known_error": "In our tests, mostly on vacancies, H and main-group guests in oxides and nitrides, a site's thermodynamic level in HSE06 moved by 0.05 eV in VASP at the same structures (root mean square), by 0.2 in a cell four times as large, and by 0.2 with 60% more starts, which moved a mean of six sites by 0.1. Most hardly moved, and a few by 1 eV or more. Those starts moved HSE06's vertical levels by 0.4 eV, and formation energies in both HSE06 and r²SCAN by 0.2, apart from two sites in Si₃N₄. Where we compared them, HSE06's gaps of such cells lay from about 1.5 eV under measured ones (SiO₂ and AlN) to about 1 over (Nb₂O₅), so whether a level near an edge is in a real film's gap isn't settled.", "check_against_measurements": "In HSE06, eleven vertical levels in amorphous oxides were 0.9 eV from measured absorption, photoemission and detrapping energies (root mean square), which misses our bar of 0.6, though an absorption also has the attraction that these leave out. The error in a change was 1.2 eV, against 2.1 for predicting none. HSE06's thermodynamic levels in two silicate glasses failed against redox potentials in melts: under 80% of pairs were in order, and changes were worse than predicting none. A melt compensates each charge and these cells don't, and the errors follow the defect's charge, by about 1 eV for each unit.", "definitions": "A level is the Fermi level at which two relaxed charges are equal in energy, whatever barrier lies between them. A vertical level keeps the atoms of its first charge, and has no attraction between electron and hole. Each method's edges are its own highest filled and lowest empty levels of the same cell with nothing added. They can be tail states, and they and the film's own traps can lie on the miscoordinated atoms that a fast quench leaves. U is the level at which a charge gains an electron less that at which it loses one. A carrier counts as spread if under about half of it lies in a sphere of 15 atoms' volume. So small a cell can't hold a shallow, hydrogen-like state. A state with no unpaired electron is spin-restricted. Each method has its own state of each charge, which is the lowest that it found, except that one with a spread carrier has to be 0.7 eV lower to count. Charges that weren't tried can be lower, as the film itself can trap further carriers. A bond is any contact within 0.45 Å of the covalent radii's sum that no third atom bridges at over 80°. An atom's spin or share is that in its Voronoi cell.", "charges_tried": ["+2", "+1", "0"], "site": "5 of 6", "the_host_cells_atoms_by_number_of_bonds_in_r2scan": {"Al": {"4": 17, "5": 4}, "La": {"5": 2, "6": 3, "7": 13, "8": 3}, "O": {"3": 23, "4": 38, "5": 2}}, "structure_before_relaxing_made_from_the_r2scan_host": {"lattice_angstrom": [[12.096, -0.073, 0.108], [-0.079, 11.02, -0.047], [0.104, -0.046, 11.244]], "positions_angstrom": {"Al1": [0.77, 8.32, 5.55], "Al2": [2.89, 8.77, 4.11], "Al3": [4.6, 5.72, 1.09], "Al4": [5.71, 1.34, 2.55], "Al5": [9.34, 0.6, 2.74], "Al6": [5.94, 9.63, 8.11], "Al7": [11.64, 0.06, 6.78], "Al8": [9.26, 5.46, 4.61], "Al9": [7.1, 4.08, 8.03], "Al10": [11.42, 5.72, 6.35], "Al11": [1.93, 6.3, 7.54], "Al12": [6.08, 7.78, 10.46], "Al13": [5.08, 6.49, 6.6], "Al14": [11.59, 6.5, 3.32], "Al15": [3.02, 8.82, 7.15], "Al16": [7.51, 5.33, 10.33], "Al17": [8.92, 10.6, 7.87], "Al18": [7.37, 9.77, 1.69], "Al19": [12.08, 1.27, 9.54], "Al20": [9.85, -0.16, 10.96], "Al21": [2.77, 9.16, 10.23], "La22": [2.31, 1.0, 4.18], "La23": [10.64, 4.57, 9.66], "La24": [2.7, 2.01, 0.45], "La25": [9.86, 9.1, 4.39], "La26": [9.48, 7.28, 0.85], "La27": [8.74, 2.22, 5.39], "La28": [1.43, 6.04, 11.43], "La29": [11.6, 3.18, 2.11], "La30": [7.63, 3.83, 2.19], "La31": [2.76, 5.39, 3.71], "La32": [8.23, 7.25, 7.61], "La33": [3.66, 0.78, 8.26], "La34": [4.22, 4.38, 9.4], "La35": [6.47, 6.92, 3.92], "La36": [6.75, 1.45, 10.27], "La37": [4.19, 9.48, 1.5], "La38": [0.3, 10.07, 1.31], "La39": [5.9, 10.49, 5.09], "La40": [1.32, 3.11, 7.17], "La41": [5.02, 3.24, 5.57], "La42": [11.62, 8.39, 9.1], "O43": [11.49, 2.68, 8.63], "O44": [7.3, 10.29, 7.16], "O45": [4.6, 9.65, 7.0], "O46": [2.32, 9.49, 5.63], "O47": [11.35, 8.01, 2.48], "O48": [9.45, 2.34, 2.91], "O49": [8.75, 7.04, 5.16], "O50": [3.62, 3.14, 7.52], "O51": [7.16, 2.69, 7.01], "O52": [4.24, 8.27, 10.6], "O53": [6.11, 10.66, 2.53], "O54": [11.71, 9.58, 5.78], "O55": [2.76, 3.28, 4.66], "O56": [4.47, 2.16, 10.04], "O57": [4.62, 8.75, 3.91], "O58": [11.27, 0.91, 11.1], "O59": [-0.23, -0.1, 8.42], "O60": [3.54, 6.91, 1.84], "O61": [8.41, 5.06, 8.61], "O62": [12.29, 3.92, 11.41], "O63": [4.32, 0.97, 5.65], "O64": [11.53, 6.98, 5.07], "O65": [2.51, 9.65, 8.6], "O66": [7.77, 4.57, 4.43], "O67": [1.98, 5.44, 9.04], "O68": [6.65, 3.78, 9.73], "O69": [1.1, 1.65, 2.17], "O70": [12.77, 1.2, 6.09], "O71": [11.29, 6.51, 10.73], "O72": [5.56, -0.17, 9.3], "O73": [1.31, 8.35, 10.8], "O74": [10.83, -0.25, 2.89], "O75": [5.66, 6.04, -0.34], "O76": [2.19, 9.79, 2.88], "O77": [5.73, 5.24, 2.34], "O78": [1.04, 5.3, 6.37], "O79": [2.63, 10.62, 0.06], "O80": [8.4, 11.07, 4.15], "O81": [8.85, 0.26, 9.56], "O82": [6.43, 9.0, 0.47], "O83": [10.46, 9.27, 11.1], "O84": [8.1, 8.48, 2.64], "O85": [10.34, 4.51, 5.63], "O86": [10.87, 6.28, 7.9], "O87": [10.03, 5.63, 3.01], "O88": [1.72, 1.71, 9.43], "O89": [9.61, 9.0, 7.96], "O90": [6.29, 7.61, 6.07], "O91": [1.84, 7.41, 4.37], "O92": [8.64, 4.79, 0.24], "O93": [3.54, 7.05, 7.26], "O94": [5.81, 5.16, 7.52], "O95": [4.0, 1.18, 2.36], "O96": [3.38, 4.54, 0.5], "O97": [6.25, 8.08, 8.74], "O98": [9.91, 0.51, 6.69], "O99": [7.94, 7.06, 10.34], "O100": [1.18, 7.84, 7.22], "O101": [4.66, 5.67, 5.09], "O102": [8.62, 0.02, 1.17], "O103": [6.44, 2.14, 1.2], "O104": [12.73, 5.33, 2.68], "O105": [6.43, 2.05, 4.0]}}, "gap_in_hse06_ev": 5.19, "gap_in_r2scan_ev": 4.09, "levels": [{"charges": "+2/+1", "above_valence_edge_in_hse06_ev": 1.44, "below_conduction_edge_in_hse06_ev": 3.75, "above_valence_edge_in_r2scan_ev": 0.37}, {"charges": "+1/0", "above_valence_edge_in_hse06_ev": 0.82, "below_conduction_edge_in_hse06_ev": 4.38, "above_valence_edge_in_r2scan_ev": 0.13}, {"charges": "+2/0", "above_valence_edge_in_hse06_ev": 1.13, "below_conduction_edge_in_hse06_ev": 4.07, "above_valence_edge_in_r2scan_ev": 0.25}], "vertical_levels": [{"from_charge": "+1", "to_charge": "0", "above_valence_edge_in_hse06_ev": 2.96, "below_conduction_edge_in_hse06_ev": 2.24}], "u_by_charge_in_hse06_ev": {"+1": -0.62}, "states_in_hse06": [{"charge": "+2", "unpaired_electrons": 0, "carriers": "bound", "lowest_of_the_charges_tried_at_fermi_levels": "below 1.13 eV", "correction_included_in_hse06_ev": 0.47, "new_bonds_between_anions": ["O52–O60 at 1.46 Å"], "trapped_pairs": [{"what": "two holes, in a new bond", "mainly_on": [{"atom": "O52", "bonds": "O at 1.46, Al at 1.86, La at 2.59 Å"}, {"atom": "O60", "bonds": "O at 1.46, Al at 1.86, La at 2.55, La at 2.83 Å"}]}], "unpaired_electrons_tried_in_either_method": [0], "starts": {"HSE06": 2, "r²SCAN": 17}, "largest_force_ev_per_angstrom": 0.037, "relaxed_positions_of_atoms_that_moved_over_0.15_angstrom": {"Al3": [4.64, 5.86, 0.84], "Al8": [9.4, 5.59, 4.5], "Al12": [6.6, 7.76, 10.5], "Al14": [11.99, 6.67, 3.41], "Al21": [2.51, 9.2, 10.32], "La24": [2.57, 2.11, 0.43], "La26": [9.67, 7.23, 1.01], "La28": [1.37, 6.0, 11.3], "La29": [11.57, 3.39, 2.2], "La31": [2.97, 5.27, 3.6], "La37": [4.19, 9.81, 1.5], "O46": [2.36, 9.32, 5.63], "O47": [11.44, 8.13, 2.57], "O52": [3.9, 8.07, 10.82], "O57": [4.52, 8.61, 3.72], "O60": [3.61, 7.41, 0.85], "O63": [4.37, 0.89, 5.48], "O66": [7.84, 4.85, 4.17], "O69": [1.1, 1.86, 2.24], "O73": [1.09, 8.39, 10.84], "O75": [5.83, 6.1, -0.43], "O77": [5.36, 5.52, 2.35], "O87": [10.37, 5.71, 3.02], "O91": [1.67, 7.42, 4.12], "O96": [3.39, 4.7, 0.44], "O97": [6.36, 8.13, 8.84], "O99": [8.19, 7.02, 10.41], "O104": [12.96, 5.42, 2.57], "O105": [6.43, 2.28, 3.9]}}, {"charge": "+1", "unpaired_electrons": 1, "carriers": "bound", "correction_included_in_hse06_ev": 0.11, "atoms_with_most_spin": [{"atom": "O52", "spin": 0.66, "bonds": "Al at 1.81, La at 2.53 Å"}, {"atom": "O60", "spin": 0.32, "bonds": "Al at 1.77, La at 2.54, La at 2.75, La at 2.87 Å"}], "other_minima": [{"uncorrected_energy_over_this_in_hse06_ev": 0.1, "unpaired_electrons": 1}, {"uncorrected_energy_over_this_in_hse06_ev": 0.3, "unpaired_electrons": 1}], "unpaired_electrons_tried_in_either_method": [1], "starts": {"HSE06": 6, "r²SCAN": 9}, "largest_force_ev_per_angstrom": 0.033, "relaxed_positions_of_atoms_that_moved_over_0.15_angstrom": {"Al3": [4.62, 5.85, 0.92], "Al8": [9.39, 5.56, 4.51], "Al12": [6.47, 7.75, 10.5], "Al14": [11.95, 6.65, 3.41], "Al21": [2.59, 9.21, 10.26], "La26": [9.65, 7.23, 0.99], "La29": [11.6, 3.37, 2.19], "La31": [2.99, 5.37, 3.53], "O47": [11.45, 8.11, 2.56], "O52": [4.04, 8.19, 10.63], "O55": [2.92, 3.36, 4.45], "O57": [4.54, 8.65, 3.82], "O60": [3.53, 7.17, 1.37], "O66": [7.85, 4.77, 4.22], "O69": [1.11, 1.8, 2.2], "O73": [1.17, 8.4, 10.79], "O77": [5.54, 5.39, 2.33], "O87": [10.34, 5.7, 3.03], "O91": [1.67, 7.42, 4.17], "O99": [8.12, 7.04, 10.43], "O104": [12.94, 5.4, 2.61]}}, {"charge": "0", "unpaired_electrons": 0, "lowest_of_the_charges_tried_at_fermi_levels": "above 1.13 eV", "unpaired_electrons_tried_in_either_method": [0], "starts": {"HSE06": 2, "r²SCAN": 3}, "largest_force_ev_per_angstrom": 0.014}]}